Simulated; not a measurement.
{"series": "Ions by the loss of SH from AlHₙ(SH), in the gas", "what_changes": "the number of H ligands, n", "about": "These values are gathered from the members' own records, and the series may have further members that aren't given here. A pair of members is compared in the methods that have both. The methods disagree on it if two put it in opposite orders, each by more than any stated margin, and it's otherwise too close to tell if one is within that margin. Signs are counted likewise. A percentage is null where the mean size is within the margin. Agreement between methods doesn't show that they're right.", "quantities": [{"quantity": "the threshold at 0 K of dissociative attachment, with the electron on what is lost, in eV", "methods_and_checks": ["A threshold is the least energy that an electron has to bring for the parts at rest, with no barrier or resonance calculated, and a negative one means that the step gives out energy. Single points in PySCF, in a triple-zeta basis with diffuse functions (quadruple zeta for CCSD(T)), on ωB97X-D3(BJ) structures, with a shared spin–orbit shift and, unless the value is vertical, zero-point energy. A member may never have been made. Each ion has the lowest form that any start reached. Other isomers weren't searched for, and may lie lower. Thresholds of attachment aren't checked against measurements."], "members": [{"member": "e⁻ + Al(SH) → Al + SH⁻", "ωB97M-V": 1.71, "PBE0-D3(BJ)": 1.64, "r²SCAN-D4": 1.6, "B2GP-PLYP-D3(BJ)": 1.68, "CCSD(T)": 1.64}, {"member": "e⁻ + AlH(SH) → AlH + SH⁻", "ωB97M-V": 0.22, "PBE0-D3(BJ)": 0.58, "r²SCAN-D4": 0.72, "B2GP-PLYP-D3(BJ)": 0.46, "CCSD(T)": 0.34}, {"member": "e⁻ + AlH2(SH) → AlH2 + SH⁻", "ωB97M-V": 1.92, "PBE0-D3(BJ)": 1.82, "r²SCAN-D4": 1.79, "B2GP-PLYP-D3(BJ)": 1.89, "CCSD(T)": 1.88}], "agreement": {"margin": 0.05, "all methods": {"on_each_member's_sign": {"agree": 3, "disagree": 0}, "on_each_pair's_order": {"agree": 3, "disagree": 0}}, "PBE0-D3(BJ) against ωB97M-V": {"on_each_member's_sign": {"agree": 3, "disagree": 0}, "on_each_pair's_order": {"agree": 3, "disagree": 0}, "mean_difference": 0.0633, "mean_absolute_difference_as_percent_of_the_mean_size": 13.8, "mean_absolute_difference_in_changes_between_members_as_percent_of_their_mean_size": 27.1}, "r²SCAN-D4 against ωB97M-V": {"on_each_member's_sign": {"agree": 3, "disagree": 0}, "on_each_pair's_order": {"agree": 3, "disagree": 0}, "mean_difference": 0.0867, "mean_absolute_difference_as_percent_of_the_mean_size": 19.2, "mean_absolute_difference_in_changes_between_members_as_percent_of_their_mean_size": 37.1}, "B2GP-PLYP-D3(BJ) against ωB97M-V": {"on_each_member's_sign": {"agree": 3, "disagree": 0}, "on_each_pair's_order": {"agree": 3, "disagree": 0}, "mean_difference": 0.06, "mean_absolute_difference_as_percent_of_the_mean_size": 7.8, "mean_absolute_difference_in_changes_between_members_as_percent_of_their_mean_size": 15.9}, "CCSD(T) against ωB97M-V": {"on_each_member's_sign": {"agree": 3, "disagree": 0}, "on_each_pair's_order": {"agree": 3, "disagree": 0}, "mean_difference": 0.00333, "mean_absolute_difference_as_percent_of_the_mean_size": 6.0, "mean_absolute_difference_in_changes_between_members_as_percent_of_their_mean_size": 11.2}}}, {"quantity": "the threshold at 0 K of dissociative ionisation, in eV", "methods_and_checks": ["A threshold is the least energy that an electron has to bring for the parts at rest, with no barrier or resonance calculated, and a negative one means that the step gives out energy. Single points in PySCF, in a triple-zeta basis with diffuse functions (quadruple zeta for CCSD(T)), on ωB97X-D3(BJ) structures, with a shared spin–orbit shift and, unless the value is vertical, zero-point energy. A member may never have been made. Each ion has the lowest form that any start reached. Other isomers weren't searched for, and may lie lower. The check that follows covers only the members that are marked as within it. On 16 measured thresholds of dissociative ionisation (of halomethanes, three hydrides and three carbonyls), ωB97M-V is off by a mean of 0.25 eV (2.1%), which passes the limit of 3% that was set beforehand, as do its trends."], "members": [{"member": "e⁻ + Al(SH) → Al⁺ + SH + 2 e⁻", "ωB97M-V": 9.63, "PBE0-D3(BJ)": 9.91, "r²SCAN-D4": 9.97, "B2GP-PLYP-D3(BJ)": 9.74, "CCSD(T)": 9.86}, {"member": "e⁻ + AlH(SH) → AlH⁺ + SH + 2 e⁻", "ωB97M-V": 10.69, "PBE0-D3(BJ)": 10.9, "r²SCAN-D4": 10.94, "B2GP-PLYP-D3(BJ)": 10.75, "CCSD(T)": 10.87}, {"member": "e⁻ + AlH2(SH) → AlH2⁺ + SH + 2 e⁻", "ωB97M-V": 11.15, "PBE0-D3(BJ)": 11.23, "r²SCAN-D4": 11.28, "B2GP-PLYP-D3(BJ)": 11.13, "CCSD(T)": 11.22}], "agreement": {"margin": 0.05, "all methods": {"on_each_member's_sign": {"agree": 3, "disagree": 0}, "on_each_pair's_order": {"agree": 3, "disagree": 0}}, "PBE0-D3(BJ) against ωB97M-V": {"on_each_member's_sign": {"agree": 3, "disagree": 0}, "on_each_pair's_order": {"agree": 3, "disagree": 0}, "mean_difference": 0.19, "mean_absolute_difference_as_percent_of_the_mean_size": 1.8, "mean_absolute_difference_in_changes_between_members_as_percent_of_their_mean_size": 13.2}, "r²SCAN-D4 against ωB97M-V": {"on_each_member's_sign": {"agree": 3, "disagree": 0}, "on_each_pair's_order": {"agree": 3, "disagree": 0}, "mean_difference": 0.24, "mean_absolute_difference_as_percent_of_the_mean_size": 2.3, "mean_absolute_difference_in_changes_between_members_as_percent_of_their_mean_size": 13.8}, "B2GP-PLYP-D3(BJ) against ωB97M-V": {"on_each_member's_sign": {"agree": 3, "disagree": 0}, "on_each_pair's_order": {"agree": 3, "disagree": 0}, "mean_difference": 0.05, "mean_absolute_difference_as_percent_of_the_mean_size": 0.6, "mean_absolute_difference_in_changes_between_members_as_percent_of_their_mean_size": 8.6}, "CCSD(T) against ωB97M-V": {"on_each_member's_sign": {"agree": 3, "disagree": 0}, "on_each_pair's_order": {"agree": 3, "disagree": 0}, "mean_difference": 0.16, "mean_absolute_difference_as_percent_of_the_mean_size": 1.5, "mean_absolute_difference_in_changes_between_members_as_percent_of_their_mean_size": 10.5}}}, {"quantity": "the threshold at 0 K of dissociative attachment, with the electron on what remains, in eV", "methods_and_checks": ["A threshold is the least energy that an electron has to bring for the parts at rest, with no barrier or resonance calculated, and a negative one means that the step gives out energy. Single points in PySCF, in a triple-zeta basis with diffuse functions (quadruple zeta for CCSD(T)), on ωB97X-D3(BJ) structures, with a shared spin–orbit shift and, unless the value is vertical, zero-point energy. A member may never have been made. Each ion has the lowest form that any start reached. Other isomers weren't searched for, and may lie lower. Thresholds of attachment aren't checked against measurements."], "members": [{"member": "e⁻ + Al(SH) → Al⁻ + SH", "ωB97M-V": 3.66, "PBE0-D3(BJ)": 3.32, "r²SCAN-D4": 3.22, "B2GP-PLYP-D3(BJ)": 3.56, "CCSD(T)": 3.46}, {"member": "e⁻ + AlH(SH) → AlH⁻ + SH", "ωB97M-V": 2.43, "PBE0-D3(BJ)": 2.44, "r²SCAN-D4": 2.51, "B2GP-PLYP-D3(BJ)": 2.53, "CCSD(T)": 2.38}, {"member": "e⁻ + AlH2(SH) → AlH2⁻ + SH", "ωB97M-V": 3.07, "PBE0-D3(BJ)": 3.01, "r²SCAN-D4": 3.06, "B2GP-PLYP-D3(BJ)": 3.14, "CCSD(T)": 3.01}], "agreement": {"margin": 0.05, "all methods": {"on_each_member's_sign": {"agree": 3, "disagree": 0}, "on_each_pair's_order": {"agree": 3, "disagree": 0}}, "PBE0-D3(BJ) against ωB97M-V": {"on_each_member's_sign": {"agree": 3, "disagree": 0}, "on_each_pair's_order": {"agree": 3, "disagree": 0}, "mean_difference": -0.13, "mean_absolute_difference_as_percent_of_the_mean_size": 4.5, "mean_absolute_difference_in_changes_between_members_as_percent_of_their_mean_size": 28.5}, "r²SCAN-D4 against ωB97M-V": {"on_each_member's_sign": {"agree": 3, "disagree": 0}, "on_each_pair's_order": {"agree": 3, "disagree": 0}, "mean_difference": -0.123, "mean_absolute_difference_as_percent_of_the_mean_size": 5.8, "mean_absolute_difference_in_changes_between_members_as_percent_of_their_mean_size": 42.3}, "B2GP-PLYP-D3(BJ) against ωB97M-V": {"on_each_member's_sign": {"agree": 3, "disagree": 0}, "on_each_pair's_order": {"agree": 3, "disagree": 0}, "mean_difference": 0.0233, "mean_absolute_difference_as_percent_of_the_mean_size": 2.9, "mean_absolute_difference_in_changes_between_members_as_percent_of_their_mean_size": 16.3}, "CCSD(T) against ωB97M-V": {"on_each_member's_sign": {"agree": 3, "disagree": 0}, "on_each_pair's_order": {"agree": 3, "disagree": 0}, "mean_difference": -0.103, "mean_absolute_difference_as_percent_of_the_mean_size": 3.4, "mean_absolute_difference_in_changes_between_members_as_percent_of_their_mean_size": 12.2}}}]}